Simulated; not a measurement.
{"material": "amorphous Zr₅₀Hf₂₅Y₂₅ oxide", "nominal_atomic_percent": {"Hf": 8.7, "O": 65.22, "Y": 8.7, "Zr": 17.39}, "how_its_cells_were_made": "The learned potential PET-MAD-S 1.6 cooled 6 melts of about 100 atoms (starting temperature 4200 to 4500 K) at 93 to 890 K/ps, with its pressure corrected to DFT's, to 45% of their starting temperature, and then to 300 K in a few ps. VASP, in r²SCAN+rVV10 without spin, then relaxed each glass's atoms and volume at 0 K. Springs kept the hot anions from pairing. So fast a quench leaves more disorder than a real glass has, and the composition may really crystallise or unmix.", "cell": "Number 2 of 6. One cell's values scatter about the glass's.", "atoms_in_the_cell": {"Hf": 8, "O": 67, "Y": 10, "Zr": 18}, "structure": {"method": "A learned potential's quench, last relaxed in r²SCAN+rVV10 by our DFT code.", "cubic_cell_side_angstrom": 10.879, "positions_angstrom": {"Hf": [[6.72, 9.73, 2.69], [1.78, 3.37, 9.06], [10.06, 8.65, 7.87], [8.22, 7.29, 0.06], [4.23, 0.29, 5.54], [7.16, 2.08, 6.62], [3.53, 2.9, 1.18], [4.82, 8.59, 8.08]], "O": [[2.65, 8.59, 8.21], [6.48, 7.89, 3.58], [4.81, 1.89, 2.21], [6.67, 2.11, 8.68], [2.46, 5.26, 7.37], [6.1, 8.05, 6.46], [0.61, 5.06, 9.11], [0.65, 10.03, 7.4], [0.9, 6.71, 4.8], [8.46, 0.76, 5.45], [1.25, 7.35, 10.69], [3.0, 1.88, 10.22], [7.54, 6.12, 1.57], [0.92, 3.33, 0.13], [2.88, 5.06, 10.34], [8.93, 2.46, 7.58], [7.14, 3.56, 2.39], [3.75, 4.25, 4.97], [4.0, 7.03, 3.22], [9.74, 2.4, 2.29], [1.83, 9.23, 1.92], [5.23, 3.13, 10.67], [6.64, 4.3, 7.2], [8.45, 9.6, 3.89], [7.23, 9.01, 0.87], [10.5, 10.61, 2.06], [9.14, 5.31, 7.04], [8.94, 10.32, 7.61], [9.68, 7.87, 1.73], [0.11, 1.37, 4.43], [7.21, 6.08, 9.7], [4.44, 6.63, 8.57], [4.75, 4.61, 1.88], [0.99, 3.06, 7.1], [2.45, 3.93, 2.56], [1.88, 6.39, 2.05], [3.77, 3.28, 7.98], [9.66, 5.72, 0.16], [3.05, 0.96, 7.2], [3.59, 8.56, 10.48], [5.86, 10.2, 4.6], [7.62, 3.22, 4.97], [5.2, 2.08, 5.73], [0.85, 10.3, 10.34], [4.26, 10.52, 9.06], [6.4, 0.09, 7.08], [3.48, 6.95, 5.62], [8.63, 1.0, 10.82], [2.76, 1.39, 4.61], [8.2, 3.56, 0.09], [1.22, 4.05, 4.82], [4.79, 9.51, 1.99], [0.6, 7.28, 7.55], [0.73, 1.5, 8.95], [9.05, 8.17, 6.17], [0.44, 9.5, 4.51], [5.97, 5.47, 4.64], [4.01, 9.42, 6.44], [5.91, 0.59, 10.72], [10.82, 4.71, 2.31], [6.43, 8.95, 9.27], [9.53, 8.49, 9.83], [8.88, 5.72, 3.94], [5.15, 7.07, 0.85], [7.41, 0.77, 2.49], [1.7, 1.49, 2.0], [3.17, 9.7, 4.28]], "Y": [[4.67, 5.32, 6.74], [5.53, 3.2, 3.82], [9.87, 7.76, 3.94], [1.85, 8.51, 5.97], [8.28, 4.28, 8.84], [10.47, 1.19, 6.86], [5.18, 5.37, 10.4], [7.62, 0.04, 9.23], [10.78, 1.35, 0.28], [0.36, 5.25, 6.6]], "Zr": [[5.28, 9.53, 0.02], [0.73, 2.97, 3.12], [2.24, 6.65, 8.88], [7.83, 5.1, 5.51], [3.2, 7.81, 1.43], [0.16, 8.9, 0.73], [0.78, 5.36, 0.51], [4.72, 1.74, 9.07], [8.84, 4.54, 1.82], [1.58, 10.71, 3.38], [2.43, 5.64, 3.91], [6.98, 2.11, 0.86], [9.26, 0.69, 3.45], [7.63, 9.72, 5.92], [2.12, 10.65, 8.82], [5.86, 6.12, 2.62], [4.81, 8.25, 4.76], [2.71, 2.87, 6.06]]}}, "density": {"method": "The volume that VASP's r²SCAN+rVV10 gave after the learned potential's quench.", "known_error": "It was 4% from the measured density (root mean square) in 45 oxide glasses and dense films.", "g_per_cm3": 6.49}, "thermal_conductivity": {"method": "Calculated by the harmonic theory of Allen and Feldman, in r²SCAN+rVV10 without spin, by our plane-wave PAW DFT code. That relaxed the cell's atoms again at its volume, to 0.003 eV/Å, and found its force constants by perturbation theory, at 500 eV and Γ. They were interpolated to 4×4×4 wavevectors, with the long-ranged forces of the Born charges. A mode's diffusivity sums its couplings to the others by the heat flux, and we gave that sum's delta function a Gaussian's standard deviation of 1.1 meV, which is four spacings of the lower half of the modes. The modes have Bose–Einstein statistics, and the structure is frozen at every temperature. Anharmonicity, the long free paths of sound waves, any electrons' heat and a film's interfaces are left out.", "known_error": "It usually reads low, and it failed its check on films. For about 55 bulk oxide glasses at room temperature, it gave a median 0.8 of the measured value, and 0.65 to 1.1 for eight in ten. About a quarter of those were measured as diffusivities, which we multiplied by our own heat capacities. For 19 oxide and nitride films the median was 0.8 too, but that range was 0.5 to 1.6, and it predicted the changes between one laboratory's films no better than assuming none. In–Zn and In–Ga–Zn oxides read 0.45 to 0.75, and no oxide of Hf or Zr could be checked. Other temperatures are nearly unchecked, and the cold values can be much lower still, as Si₃N₄'s was at 100 K.", "at_300_k_w_per_m_k": 0.979, "along_x_y_and_z_at_300_k_w_per_m_k": [0.971, 0.988, 0.979], "by_temperature_w_per_m_k": {"100 K": 0.477, "150 K": 0.675, "200 K": 0.816, "250 K": 0.912, "300 K": 0.979, "400 K": 1.06, "500 K": 1.1, "600 K": 1.13}}, "dielectric_response": {"method": "Perturbation theory in r²SCAN+rVV10 by our DFT code, on a shifted 2×2×2 mesh, with the ions' part from the harmonic modes at Γ. One soft mode can dominate that part in a cell.", "known_error": "These weren't themselves checked against measurements. In 356 oxide cells both constants were a median 2% above those of a method in VASP, whose static constant erred by about 25% against measured oxides. That one was 1.6 to 1.8 times too high for five of nine films with much La or Zr, and only 0.4 to 0.6 of the four highest measured constants, those of Nb₂O₅, SrTa₂O₆, LaLuO₃ and a bismuth borate.", "electronic_dielectric_constant": 4.53, "static_dielectric_constant": 22.8, "mean_born_charges_e": {"Hf": 4.93, "O": -2.52, "Y": 3.91, "Zr": 5.03}}, "notes_on_the_results": {"remarks": ["3 of the 6 melts showed Bragg peaks at first, and ended amorphous only when cooled again, faster."]}, "run_times": ["r²SCAN+rVV10 relaxation, perturbation theory with a field and Allen–Feldman sums in our DFT code (103 atoms): 1,120 s on 16 vCPUs (AMD EPYC)."]}